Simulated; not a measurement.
{"formula": "SrZnZr2N4", "space_group": "Cmcm", "property": "refractive index and optical absorption", "method": {"name": "r²SCAN by independent particles, moved to HSE06's gap, without excitons, local fields, phonons or spin–orbit coupling", "program": "dft", "known_error": "In our tests on 54 crystals with direct gaps over 1.2 eV, it missed the refractive index measured below the gap by 3% on average, while Abbe numbers were about a quarter too high, and absorption near the edge was often only half the measured."}, "notes": ["The onsets share the error of HSE06's gap. In our tests on 150 semiconductors to which it gave 1 to 4 eV, HSE06 missed the measured gap by 0.3 eV on average, and was up to about 1 eV too narrow in ionic ones.", "Coordinates of k are in the reciprocal axes of the conventional cell."], "caution": "Some of these results are doubtful; see the notes after them.", "values": {"refractive_index_at_long_wavelengths": 2.76, "electronic_permittivity": 7.62, "refractive_index_at_589_nm": 3.1, "refractive_index_at_589_nm_by_polarisation": {"along a": 3.32, "along b": 3.09, "along c": 2.89}, "birefringence_at_long_wavelengths": 0.138, "birefringence_at_589_nm": 0.43, "abbe_number": null, "onset_of_direct_absorption_at_1_per_μm_eV": 1.88, "onset_above_band_gap_eV": 0.46, "onset_of_direct_absorption_at_10_per_μm_eV": 2.81, "direct_absorption_at_589_nm_per_μm": 4.8, "efficiency_of_an_ideal_solar_cell_0.5_μm_thick_by_direct_absorption_percent": 19.1}, "structure": {"cell": {"a": 3.337, "b": 11.156, "c": 11.393}, "sites": [["Sr", "4c", 0, 0.1013, 0.25], ["Zn", "4c", 0, 0.835, 0.25], ["Zr", "8f", 0, 0.366, 0.0504], ["N", "4a", 0, 0, 0], ["N", "4c", 0, 0.4302, 0.25], ["N", "8f", 0, 0.2589, 0.6032]], "relaxed_in": "r²SCAN", "starting_structure": "a calculated one from the Alexandria database"}, "ground_state": {"method": "r²SCAN", "program": "dft", "energy_above_hull_meV_per_atom": 0, "magnetic_order": "none"}, "notes_on_the_results": {"notes": ["Every transition is moved up by 0.62 eV, which makes the least direct gap 1.60 eV, as in HSE06. The band gap in HSE06 is 1.43 eV, and without phonons nothing is absorbed between the two.", "The transition across r²SCAN's least direct gap, at a point near k = (0, 1, 0.17), is weak: its Kane energy 2|p|²/m is 0.02 eV, as a mean over polarisations (0.00 along a, 0.05 along b and 0.00 along c). The first transition at that point whose mean Kane energy is 1 eV or more lies 1.23 eV higher.", "Some polarisation reaches 1 per μm at 1.83 eV, and at 2.23 eV all of them do, a spread of 0.40 eV. By axis, it is first reached at 1.93 eV along a, 1.83 eV along b and 2.23 eV along c.", "Up to 9 eV, the mean ε₂, smoothed, has peaks of 3.2 at 3.0 eV, 11 at 4.6 eV and 8.9 at 7.9 eV.", "Light of 589 nm lies above the direct gap, so the index there is the real part of a complex one, which we haven't tested and which can change fast with the wavelength. The mean index rises by 0.0195 from 656 to 486 nm, for an Abbe number of 107.3, which doesn't count, since the crystal absorbs at or near those wavelengths.", "Sunlight (AM1.5G) offers 31.8 mA/cm² above the band gap of 1.43 eV, of which a film 500 nm thick on a mirror, with no reflection at its front, absorbs 18.6 by direct transitions. With only the radiative loss of a perfect absorber with that gap, a film's efficiency would be 19.1%.", "The remaining notes are on the crystal's structure and ground state.", "At its size, the gap in r²SCAN is typically 20 to 40% too narrow, by our tests, and can be under half the real one."]}, "run_times": {"this_property": ["HSE06 single point with band energies (16 atoms, 96 k-points, bands at 2 k-points): 38 s on 16 vCPUs (AMD EPYC).", "r²SCAN single point with independent-particle optics, 2 runs (16 atoms, 225 k-points): 44 s (1 k-point for the optics, 51 empty bands) and 13 min (77 empty bands) on 4 vCPUs (AMD EPYC).", "Together these used 64 vCPU-minutes."]}}